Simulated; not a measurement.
{"formula": "Pu2Br2Cl3", "space_group": "C2/m", "property": "orbital make-up of the electronic states", "method": {"name": "r²SCAN+U (U = 1 eV on Pu), with Löwdin's projections of the states", "program": "dft", "known_error": "We haven't tested it with a U on an f shell, and without a U another choice of orbitals often changes a share by 10 to 60% of itself, and typically moves a centre by 0.1 eV, or by 0.3 for an early metal's d and 0.7 for a metal's p."}, "notes": ["The DFT code projects the states on free atoms' orbitals, made orthogonal by Löwdin's method, and our own script averages over energy, so counts and shares are approximate.", "A shell's centre is the mean energy of the middle 80% of its filled states, over all its element's atoms, and its marks are the means around their 10% and 90% points. Its count includes its share of the bonds, so a formally empty shell has one too.", "Energies are from the Fermi level, and states are counted down to −12 eV, or −17 for Pu 6d, Br 4p and Cl 3p. A shell may have gaps between its marks, so its centre is a mean and needn't be a level. Weight in a distant band can pull a mark far out, and the centre too.", "The U lowers the filled states of the shell that it acts on and raises the empty ones, so these figures depend on its size.", "In reality the 5f states of Pu are much changed by spin–orbit coupling and by correlation, which are left out, so their figures are only a rough guide.", "Densities of states are of both spins, and are converged to about 5%, except beside narrow peaks and in dips. Those at the Fermi level are averaged over about 0.1 eV, so beside a steep edge they take in its tail.", "The rest of the states lies in shells that aren't named, such as most elements' outer s, or in no orbital, as between the atoms. Most metals' empty p shells aren't projected on, so their neighbours' counts and shares take in part of that weight.", "The d shell of Pu is wide enough to take in part of the neighbours' states, so its weight in the filled states and at the Fermi level can be too high.", "These states are calculated without spin–orbit coupling, which would split Br 4p.", "The remaining notes are on the crystal's structure and ground state.", "In our tests, r²SCAN+U put plutonium's dihalides, Pu₂Cl₅ and Pu₂Br₅ 40 to 110 meV per atom below mixtures of the metal and the trihalide. That is doubtful, since a study of the phase diagram of Pu and PuCl₃ found no lower chloride (Los Alamos report LADC-5728).", "The ground state's moments on plutonium are the spins alone, without the orbital moments that spin–orbit coupling brings. The real moments on plutonium, and their order, may be quite different, and in many such metals they vanish.", "r²SCAN+U can choose the wrong magnetic order, or give one to a crystal that really has none."], "caution": "The crystal's structure or ground state is in some doubt; see the notes after the results.", "values": {"filled_shells": {"Pu 6d": {"electrons_per_atom": 1.5, "centre_eV": null, "lower_mark_eV": null, "upper_mark_eV": -3.6}, "Pu 5f": {"electrons_per_atom": 5.6, "centre_eV": -1.4, "lower_mark_eV": -2.4, "upper_mark_eV": -0.6}, "Br 4p": {"electrons_per_atom": 5.3, "centre_eV": -4.22, "lower_mark_eV": -5.7, "upper_mark_eV": -3.3}, "Cl 3p": {"electrons_per_atom": 5.3, "centre_eV": -5.02, "lower_mark_eV": -6.2, "upper_mark_eV": -3.7}}, "states_at_the_fermi_level_per_eV_per_atom": 0.88, "mean_states_per_eV_per_atom_in_ranges_from_the_fermi_level": {"−1.5 to 0 eV": 0.48, "−0.3 to 0 eV": 0.48, "0 to 0.3 eV": 0.48, "0 to 1.5 eV": 0.3}, "shares_at_the_fermi_level_percent": {"Pu 5f": 96, "Cl 3p": 2, "Pu 6d": 1, "Br 4p": 1, "the rest": 1}, "states_at_the_fermi_level_per_eV_per_atom_of_its_element": {"Pu 6d": 0.038, "Pu 5f": 2.95, "Br 4p": 0.029, "Cl 3p": 0.031}}, "structure": {"cell": {"a": 11.996, "b": 4.186, "c": 8.081, "beta": 110.75}, "sites": [["Pu", "4i", 0.3307, 0, 0.7814], ["Br", "4i", 0.3439, 0, 0.1852], ["Cl", "2a", 0, 0, 0], ["Cl", "4i", 0.132, 0, 0.4377]], "relaxed_in": "r²SCAN+U (U = 1 eV on Pu)", "starting_structure": "a calculated one from the Alexandria database"}, "ground_state": {"method": "r²SCAN+U", "program": "dft", "energy_above_hull_meV_per_atom": 14, "magnetic_order": "ferromagnetic", "kind_of_order_is_decided_in_this_method": false}, "notes_on_the_results": {"notes": ["Part of Pu 6d lies far down, among the s bands, which pull its lower mark down to −16.6 eV, and can pull its centre too, which comes out at −6.73 eV, so neither is given as a value.", "Within 1.5 eV of the Fermi level the density of states, per eV and atom and averaged over about 0.1 eV, is highest (1.93) at −0.95 eV. It stays above half of that from −1.08 to −0.78 eV. Unaveraged, it is under 0.002, as in a gap or a very light band, from about +0.12 to +0.78 eV.", "The remaining notes are on the crystal's structure and ground state.", "The magnetic order is undecided, since the lowest states are too close to rank with confidence.", "A distortion to a lower symmetry shifts atoms by up to 0.02 Å, which is averaged out in the structure that is given.", "The electrons with a U may settle in several states, and this is the lowest that a search found in this cell.", "The crystal comes out as a metal with its U, which suits insulators: a U favours moments, and an order of charges or orbitals that would open a gap can be missed.", "Spin–orbit coupling takes the ground state's density of states at the Fermi level from 0.88 to 0.70 per eV per atom. So large a change may come from a sharp peak, and is then unreliable."]}, "run_times": {"this_property": ["r²SCAN+U single point with density of states (28 atoms, 100 k-points, 448-point k-mesh for the density of states, spin-polarised): 29 min on 16 vCPUs (Intel Xeon)."]}}